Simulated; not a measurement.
{"material": "amorphous B₅₀H₂₃N₁₉Si₈ at 1.718 g/cm³", "family": "covalent amorphous films", "design": {"base": "B", "second": "N", "second_percent": 19, "third": "H", "third_percent": 23, "fourth": "Si", "fourth_percent": 8, "packing": 68}, "nominal_atomic_percent": {"B": 50.0, "H": 23.0, "N": 19.0, "Si": 8.0}, "method": "Learned potentials (NEPs) cooled 6 melts of about 119 atoms (starting temperature 2900 to 3300 K) at 6.4 to 100 K/ps, at the design's density. Of several coolings of each, the amorphous one of lowest energy was annealed by the learned potential PET-MAD. The amorphous ones were 5 from NEP89. r²SCAN+rVV10 then relaxed each glass's atoms at 0 K. Springs hindered gas molecules from forming while it was hot, and where there is Si they also hinder any O from bonding to C or H. The density is an input. So fast a quench leaves far more dangling bonds than a real film has, and the composition may really crystallise or unmix. VASP then calculated the cells in r²SCAN+rVV10 at one k-point, without spin. A cell counts as relaxed if no force is over 0.15 eV/Å. A learned potential proposes how the ions follow a strain or a field, and directions in which it slides are pinned. That can leave one cell's modulus a fifth too high. The moduli are Voigt's averages, an upper bound. Neighbours are counted within 0.4 Å of the sum of their covalent radii but not across four-membered rings, and their means are over the atoms other than hydrogen. The mean bond length averages each kind of bond's median, and leaves out bonds to hydrogen. The formation energy is from the elements' crystals and molecules, whose runs had their own cutoff and k-meshes, with no correction. The electrons' responses are plain r²SCAN's. The spectrum is of independent electrons on a finer mesh, with the empty bands raised by HSE06's shift. The index is at 633 nm, from ε∞ in a finite field, with that spectrum's dispersion. A defect's absorption can pull a cell's index below √ε∞.", "check_against_measurements": {"summary": "Against measurements on deposited films, at their measured densities, this method's mean error, and its root-mean-square error in a change, were: Young's modulus 15% high and 31% (9 cases, and 4 with no value); index 31% high and 76% (10 cases, and 7 with no value); dielectric constant κ 4% low and 23% (13 cases, and 1 with no value). Over amorphous materials of all sorts, they were 1% high and 2% for 50 bond lengths, and 1% high and 13% for 53 coordination numbers. The index did no better than predicting no change. No formation energy or thermal conductivity was compared.", "properties": {"Young's modulus": {"bar": "missed, with an error in a change of 31%, against a bar of 22% and 143% for predicting no change", "least_change_taken_as_resolved": "37%"}, "dielectric constant κ": {"bar": "missed, with an error in a change of 23%, against a bar of 15% and 40% for predicting no change", "least_change_taken_as_resolved": "27%"}, "mean bond length": {"bar": "missed, with an error in a change of 2.7% among films, against a bar of 2% and 22% for predicting no change", "least_change_taken_as_resolved": "4%"}, "mean coordination number": {"bar": "missed, with an error in a change of 13% (15% among films), against a bar of 10% and 69% for predicting no change", "least_change_taken_as_resolved": "17%"}}, "failed": {"refractive index": "an error in a change of 76%, against a bar of 3.5% and 18% for predicting no change"}}, "caution": "Some of these results are doubtful; see the notes after them.", "density_g_per_cm3": {"mean": 1.718, "standard_error": 0.0, "cells": 5}, "youngs_modulus_gpa": {"mean": 91.707, "standard_error": 4.576, "cells": 5}, "refractive_index": {"mean": 2.43, "standard_error": 0.121, "cells": 2}, "static_dielectric_constant": {"mean": 6.268, "standard_error": 0.165, "cells": 2}, "mean_coordination": {"mean": 4.288, "standard_error": 0.017, "cells": 5}, "mean_bond_length_angstrom": {"mean": 1.723, "standard_error": 0.002, "cells": 5}, "formation_energy_ev_per_atom": {"mean": -0.287, "standard_error": 0.025, "cells": 5}, "pressure_gpa": {"mean": -1.612, "standard_error": 0.438, "cells": 5}, "reuss_lower_bound_on_youngs_modulus_gpa": 75.531, "neighbours": {"B": {"B": {"number": 3.291, "median_distance_angstrom": 1.779}, "H": {"number": 0.371, "median_distance_angstrom": 1.194}, "N": {"number": 0.896, "median_distance_angstrom": 1.456}, "Si": {"number": 0.214, "median_distance_angstrom": 2.058}}, "H": {"B": {"number": 0.81, "median_distance_angstrom": 1.194}, "N": {"number": 0.131, "median_distance_angstrom": 1.019}, "Si": {"number": 0.109, "median_distance_angstrom": 1.492}}, "N": {"B": {"number": 2.393, "median_distance_angstrom": 1.456}, "H": {"number": 0.161, "median_distance_angstrom": 1.019}, "Si": {"number": 0.518, "median_distance_angstrom": 1.761}}, "Si": {"B": {"number": 1.333, "median_distance_angstrom": 2.058}, "H": {"number": 0.312, "median_distance_angstrom": 1.492}, "N": {"number": 1.208, "median_distance_angstrom": 1.761}, "Si": {"number": 1.25, "median_distance_angstrom": 2.396}}}, "notes_on_the_results": {"remarks": ["1 of the 6 melts ended with crystallites or stacked layers, and is left out.", "Cell 4 gave no response to a field. Its gap in r²SCAN is under 0.25 eV, which is too narrow for a finite field.", "HSE06's highest filled and lowest empty levels at Γ, which may be a defect's, lie 1.73, 1.98, 0.17 eV apart in the cells. It puts the six levels on each side of the gap 0.63 eV further apart, on average, than r²SCAN does.", "The cells' own indices are 2.306, 2.548.", "These cells' mean spectrum absorbs at the index's wavelength (α is about 10,000 cm⁻¹), so that figure is the real part."]}, "run_times": ["melt and quenches on learned NEPs in LAMMPS, and an anneal on PET-MAD-S 1.6, 6 runs (117 to 122 atoms): 3,498 to 6,698 s each on 4 vCPUs (AMD EPYC, Intel Xeon).", "r²SCAN+rVV10 relaxation in VASP, 5 runs (117 to 122 atoms): 390 to 1,374 s each on 16 vCPUs (AMD EPYC, Intel Xeon).", "r²SCAN response to a field in VASP, 2 runs (117 to 122 atoms): 561 to 624 s each on 16 vCPUs (Intel Xeon).", "r²SCAN+rVV10 force constants in VASP, 2 runs (117 to 122 atoms): 424 to 728 s each on 16 vCPUs (AMD EPYC, Intel Xeon).", "r²SCAN+rVV10 elastic constants in VASP, 5 runs (117 to 122 atoms): 727 to 1,345 s each on 16 vCPUs (AMD EPYC, Intel Xeon).", "HSE06 levels in VASP, 3 runs (117 to 122 atoms): 61 to 337 s each on 16 vCPUs (AMD EPYC, Intel Xeon).", "r²SCAN optical spectrum in VASP, 3 runs (117 to 122 atoms): 453 to 635 s each on 16 vCPUs (AMD EPYC).", "r²SCAN response to a field in VASP, with no result: 74 s on 16 vCPUs (AMD EPYC)."]}